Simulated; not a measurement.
{"formula": "Ba5V5O14", "space_group": "C2/m", "property": "a calculation that gave no result", "of": {"calculation": "a search for hops in a learned potential", "settings": {"ion": "Ba", "by": "interstitial"}}, "method": {"name": "a search for hops in a learned potential, for the crystal as relaxed in r²SCAN+U (U = 1 eV on V)", "program": "UPET 0.3.1, and the DFT code"}, "notes": ["The remaining notes are on the crystal's structure and ground state.", "In our tests on oxides, the gap in r²SCAN with a U missed measured ones by 0.5 eV on average, and was about as often too wide as too narrow.", "r²SCAN+U can choose the wrong magnetic order, or give one to a crystal that really has none.", "With a U, an order of the d orbitals can distort a crystal far more than it really does."], "caution": "The crystal's structure or ground state is in some doubt; see the notes after the results.", "structure": {"cell": {"a": 10.06, "b": 5.773, "c": 12.056, "beta": 90.17}, "sites": [["Ba", "2a", 0, 0, 0], ["Ba", "4i", 0.3331, 0, 0.5701], ["Ba", "4i", 0.3337, 0, 0.2395], ["V", "2c", 0, 0, 0.5], ["V", "4i", 0.0019, 0, 0.2873], ["V", "4i", 0.3324, 0, 0.8689], ["O", "4i", 0.1545, 0, 0.3963], ["O", "4i", 0.1696, 0, 0.816], ["O", "4i", 0.3332, 0, 0.009], ["O", "8j", 0.0761, 0.2268, 0.6016], ["O", "8j", 0.0861, 0.2554, 0.1839]], "relaxed_in": "r²SCAN+U (U = 1 eV on V)", "starting_structure": "a calculated one from the Materials Project"}, "ground_state": {"method": "r²SCAN+U", "program": "dft", "energy_above_hull_meV_per_atom": 3, "magnetic_order": "ferromagnetic", "kind_of_order_is_decided_in_this_method": false}, "notes_on_the_results": {"notes": ["No barrier is given for interstitial Ba, since the search in the learned potential failed to reach the saddle of a hop that may decide the barrier. So DFT had no sound path to calculate. The search ran in the learned potential PET-OMat, in a supercell of 72 atoms that repeats every 10.0 Å, with the crystal's lattice held. The interstitial and its saddles were then relaxed again in a cell of 216 atoms (15.7 Å), whose energies are given. The potential has no notion of charge. In PET-OMat the perfect supercell is slightly unstable: relaxed from small random shifts, its atoms end up to 0.44 Å from their sites, and its energy falls by 3.8 meV per atom, or 0.28 eV in all. The hops are those of the distorted supercell, with one of each kind standing for the rest. The interstitial can rest in several forms. Form A is a pair of Ba atoms 3.33 Å apart that share one Ba1 site (2 atoms of O and V have moved up to 1.4 Å). Form B, which is 0.17 eV lower, is at (0.10, 0.29, 0.02), with 5 O at 2.43 to 2.83 Å, 1 more O at 2.86 Å and 3 V at 2.94 to 3.41 Å (2 atoms of O and V have moved up to 1.4 Å). Form C, which is 0.04 eV higher, is a pair of Ba atoms 3.29 Å apart that share one Ba1 site (2 atoms of O and V have moved up to 1.5 Å). Form D, which is 0.12 eV higher, is a pair of Ba atoms 2.80 Å apart that share one Ba1 site. Energies are counted from the interstitial's lowest form. The interstitial's lowest hops are one from form C to form C, in which 2 atoms move together, by 0.78 and 0.78 Å, with its saddle at 0.33 eV; one from form C to form D, of 0.84 Å, at 0.40 eV; one from form B to form B, of 2.08 Å in the ac plane, at 0.42 eV (0.86 in the smaller cell); one from form B to form C, in which 2 atoms move together, by 2.10 and 1.29 Å, at 0.47 eV (0.94 in the smaller cell); one from form C to form C, in which 2 atoms move together, by 2.02 and 2.02 Å, at 0.48 eV (0.86 in the smaller cell). Of 34 candidate hops, 18 were followed to a saddle, and 2 of those proved to be several hops in a row. As the potential relaxes them, without DFT, the hops that it followed to a saddle cross the crystal in the ab plane at 1.47 eV, which is at best an upper limit. That figure doesn't count as a value. Halfway along, and roughly relaxed by the potential in the smaller cell, 2 hops whose saddles weren't reached lie at 0.87 eV and 1.70 eV. The search broke down there, so that is no result. Every barrier, place, length and energy here, but the perfect crystal's, comes from structures that the learned potential relaxed and DFT didn't. Fixed settings of the search for hops, unless a run says otherwise: BFGS relaxes the defect's forms to 0.015 eV/Å or for 150 steps, whichever comes first. A band starts with 5 to 9 images between its ends, and has springs of 1 eV/Å² and the improved tangent. FIRE moves it to 0.3 eV/Å or for 25 steps, and then, with its top image climbing and looser limits for the others, to 0.04 eV/Å or for 80 steps. A band that passes a resting place is split there. A top image that hasn't settled is then moved on its own, by BFGS. A hop is given up if its ends relax to other places, if over 0.12 eV/Å is left on its top image, or if an atom jumps over 2.2 Å between images. In a larger cell BFGS relaxes each form and saddle to 0.01 eV/Å or for 110 steps, with a saddle kept from moving along its band. Any band still running 120 minutes into the search is stopped, and so is any relaxation at 180 minutes. Within one search, any second potential only recalculates the energies, with no atom moved, and its figures aren't given here.", "The remaining notes are on the crystal's structure and ground state.", "The crystal's structure is within 0.1 Å of space group P-3m1.", "The crystal's relaxation began in space group P-3m1 with 24 atoms in the primitive cell, and didn't keep that symmetry.", "The lowest calculated mixture of competing phases rests on the fitted energy of V, with which that metal's compounds are usually off by 0.1 eV for each of its atoms, and seldom by over 0.3. Alloys and other metal-rich compounds of V are left out in r²SCAN+U, and one of them might lower the mixture.", "The magnetic order is undecided, since the lowest states are too close to rank with confidence."]}, "run_times": {"this_calculation": ["The learned potential PET-OMat, relaxations and nudged elastic bands for an interstitial's hops (73 atoms, at least 18 paths, minima and saddles relaxed again with 217 atoms): 70 min on 16 vCPUs (AMD EPYC)."]}}